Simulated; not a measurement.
{"material": "Ta(110) on SrO(001) (rock salt structure)", "family": "metal films on oxides and halides", "design": {"metal": "Ta(110)", "substrate": "SrO(001)"}, "interface": "Ta(110) on SrO(001) (rock salt structure)", "metal_structure": "bcc", "model": "A clean film on a clean face, at 0 K. It is strained to a common cell with at least six of its atoms to a layer, and never to a smaller one or a multiple of that, even where the two lattices match, so it usually meets the face at many different sites. The work of adhesion is the work to part them, or twice the metal's surface energy if that is less. The contact angle follows from it by the Young–Dupré equation.", "method": "r²SCAN+rVV10 with PAW at 450 eV, in the DFT code. The learned potential PET-MAD searched for the face's reconstruction and the film's placing, and DFT relaxed the lowest that it found, with the ceramic's lower half held and the film's outer layers rigid. There is no dipole correction. Each material's crystal and surface energy, and an insulator's band edges, were calculated once beforehand, and aren't among this design's timed runs.", "check_against_measurements": {"summary": "The work of adhesion was compared with published wetting, mostly read at second hand (Harding 1970, Ogino 1973, Li 1992, Gladkikh 2015, and others). Nearly all is of liquid drops, whose works were divided by 0.78, the median ratio of the liquids' measured tensions to the calculated surface energies. On 46 pairs, changes were 0.73 J/m² off, against 0.84 for predicting none, but changes of substrate alone were no better than predicting none, and Fe, Co and Ni on silica came out about 1 J/m² too low. So the least change is supported only for a change of metal. A single contact angle, fitted to all pairs, does better, at 0.60. Pairs that reacted in the laboratory were left out, though some are allowed here, such as Ti on MgO. The angle was not scored, and the height and the barrier are unchecked. Three pairs that were found later, on Y₂O₃ and BaTiO₃, were missed by 0.4 to 0.6 J/m², and leave those figures nearly as they are. Only 16 of the listed crystals were compared, so the rest are unchecked, as are films of Sb, Bi and compounds.", "properties": {"work of adhesion": {"bar": "missed, with an error in a change of 0.73 J/m² where at most 0.45 was allowed, and 73% of signs right where 80% were needed", "least_change_taken_as_resolved": "0.8 J/m²"}}, "failed": {"a work of adhesion's change between two substrates": "an error in a change of 0.68 J/m², against a bar of 0.45 and 0.60 for predicting no change"}}, "warnings": ["A barrier below about 1 eV may be no barrier at all, since r²SCAN's Fermi level stops near its own conduction edge, which lies up to 0.8 eV below HSE06's."], "work_of_adhesion_J_per_m2": 1.2, "work_to_part_J_per_m2": 1.2, "work_to_part_before_sides_relax_J_per_m2": 2.72, "work_to_part_by_PET_MAD_J_per_m2": 0.96, "given_back_as_sides_relax_J_per_m2": {"film": 0.86, "ceramic": 0.66}, "contact_angle_degrees": 125, "metal_surface_energy_J_per_m2": 2.86, "ceramic_surface_energy_mean_of_both_faces_J_per_m2": 0.76, "first_layer_above_highest_ceramic_atom_angstrom": 2.4, "first_layer_to_nearest_ceramic_atom": {"Ta–O": {"least_angstrom": 2.06, "mean_angstrom": 3.06, "film_atoms": 10, "film_atoms_near_the_least": 4, "near_means_within_angstrom": 0.35}, "Ta–Sr": {"least_angstrom": 3.06, "mean_angstrom": 3.31, "film_atoms": 10, "film_atoms_near_the_least": 8, "near_means_within_angstrom": 0.35}}, "in_the_top_angstrom_of_a_cell_of_the_bare_face": "1 Sr and 1 O", "area_angstrom2": 79.3, "film_principal_strains": [0.0464, -0.0135], "angle_as_laid_between_film_shortest_in_plane_bond_and_face_shortest_repeat_degrees": 7.1, "k_mesh": [3, 3, 1], "electron_barrier_with_HSE06_edges_eV": 0.66, "ceramic_HSE06_gap_on_its_mesh_eV": 4.79, "barrier_range_over_the_middle_atoms_eV": 1.04, "barrier_definition": "The bulk's HSE06 conduction edge, lined up on the electrostatic potential at the slab's middle atoms, less the slab's r²SCAN+rVV10 Fermi level. The range is the span of those atoms' line-ups. That span is between single sites of a thin, relaxed slab, and isn't the mean's error. In 173 test designs the innermost atoms alone moved the mean by at most about 0.25 eV.", "bulk_HSE06_and_r2SCAN_edges_seconds_on_16_CPUs": 6, "structure_relaxed_by_PET_MAD": {"cell_angstrom": [[3.635, 7.269, 0.0], [-7.269, 7.269, 0.0], [0.0, 0.0, 28.751]], "elements": ["O", "O", "O", "O", "O", "O", "Sr", "Sr", "Sr", "Sr", "Sr", "Sr", "O", "O", "O", "O", "O", "O", "Sr", "Sr", "Sr", "Sr", "Sr", "Sr", "O", "O", "O", "O", "O", "O", "Sr", "Sr", "Sr", "Sr", "Sr", "Sr", "O", "O", "O", "O", "O", "O", "Sr", "Sr", "Sr", "Sr", "Sr", "Sr", "Ta", "Ta", "Ta", "Ta", "Ta", "Ta", "Ta", "Ta", "Ta", "Ta", "Ta", "Ta", "Ta", "Ta", "Ta", "Ta", "Ta", "Ta", "Ta", "Ta", "Ta", "Ta", "Ta", "Ta", "Ta", "Ta", "Ta", "Ta", "Ta", "Ta", "Ta", "Ta", "Ta", "Ta", "Ta", "Ta", "Ta", "Ta", "Ta", "Ta"], "positions_angstrom": [[-1.817, 5.451, 5.555], [-1.817, 9.086, 5.555], [-1.817, 12.721, 5.555], [-5.452, 9.086, 5.555], [1.817, 5.451, 5.555], [1.817, 9.086, 5.555], [-0.0, 10.904, 5.5], [-3.635, 7.269, 5.5], [-3.635, 10.904, 5.5], [-3.635, 14.538, 5.5], [-0.0, 3.634, 5.5], [-0.0, 7.269, 5.5], [-3.635, 3.635, 8.036], [-3.635, 7.27, 8.036], [-3.635, 10.904, 8.036], [0.0, 0.0, 8.036], [0.0, 3.635, 8.036], [0.0, 7.27, 8.036], [-1.817, 5.452, 8.036], [-1.817, 9.087, 8.036], [-5.452, 5.452, 8.036], [-5.452, 9.087, 8.036], [1.817, 5.452, 8.036], [-1.817, 1.817, 8.036], [-1.844, 5.403, 10.665], [-1.802, 9.112, 10.677], [-5.42, 5.522, 10.778], [-5.482, 9.013, 10.771], [1.803, 5.422, 10.675], [-1.789, 1.864, 10.668], [-3.651, 3.672, 10.563], [-3.622, 7.289, 10.588], [-3.635, 10.902, 10.642], [-0.01, -0.022, 10.588], [0.02, 3.594, 10.56], [0.002, 7.268, 10.543], [-3.527, 3.892, 13.704], [-3.268, 7.335, 13.806], [-3.632, 10.901, 13.02], [-7.624, 7.202, 13.81], [-0.099, 3.371, 13.707], [0.006, 7.266, 12.893], [-1.676, 5.518, 13.208], [-1.672, 9.162, 13.3], [-5.664, 5.412, 13.489], [-5.236, 9.114, 13.491], [1.681, 5.372, 13.3], [-1.953, 1.744, 13.212], [0.611, 14.494, 15.81], [0.327, 11.364, 15.734], [0.259, 8.64, 16.376], [3.403, 13.168, 16.367], [-1.689, 16.038, 16.574], [-1.931, 13.027, 16.573], [-2.373, 10.072, 16.464], [3.321, 10.446, 15.733], [-4.232, 14.577, 15.811], [-1.243, 18.994, 16.465], [2.353, 15.216, 18.516], [1.971, 12.328, 18.49], [1.681, 9.48, 18.497], [1.298, 6.592, 18.52], [-0.175, 16.742, 18.663], [-0.504, 13.839, 18.626], [-0.843, 10.859, 18.559], [-2.774, 18.218, 18.556], [-3.114, 15.234, 18.626], [-3.446, 12.333, 18.662], [0.914, 14.542, 20.921], [0.55, 11.634, 20.921], [0.187, 8.726, 20.921], [3.458, 13.088, 20.921], [-1.631, 15.996, 20.921], [-1.994, 13.088, 20.921], [-2.358, 10.18, 20.921], [3.094, 10.18, 20.921], [-4.538, 14.542, 20.921], [-1.267, 18.903, 20.921], [2.368, 15.269, 23.251], [2.004, 12.361, 23.251], [1.641, 9.453, 23.251], [1.277, 6.545, 23.251], [-0.177, 16.722, 23.251], [-0.54, 13.815, 23.251], [-0.904, 10.907, 23.251], [-2.721, 18.176, 23.251], [-3.085, 15.269, 23.251], [-3.448, 12.361, 23.251]]}, "structure_relaxed_by_DFT": {"cell_angstrom": [[3.635, 7.269, 0.0], [-7.269, 7.269, 0.0], [0.0, 0.0, 28.751]], "elements": ["O", "O", "O", "O", "O", "O", "Sr", "Sr", "Sr", "Sr", "Sr", "Sr", "O", "O", "O", "O", "O", "O", "Sr", "Sr", "Sr", "Sr", "Sr", "Sr", "O", "O", "O", "O", "O", "O", "Sr", "Sr", "Sr", "Sr", "Sr", "Sr", "O", "O", "O", "O", "O", "O", "Sr", "Sr", "Sr", "Sr", "Sr", "Sr", "Ta", "Ta", "Ta", "Ta", "Ta", "Ta", "Ta", "Ta", "Ta", "Ta", "Ta", "Ta", "Ta", "Ta", "Ta", "Ta", "Ta", "Ta", "Ta", "Ta", "Ta", "Ta", "Ta", "Ta", "Ta", "Ta", "Ta", "Ta", "Ta", "Ta", "Ta", "Ta", "Ta", "Ta", "Ta", "Ta", "Ta", "Ta", "Ta", "Ta"], "positions_angstrom": [[-1.817, 5.451, 5.555], [-1.817, 9.086, 5.555], [-1.817, 12.721, 5.555], [-5.452, 9.086, 5.555], [1.817, 5.451, 5.555], [1.817, 9.086, 5.555], [-0.0, 10.904, 5.5], [-3.635, 7.269, 5.5], [-3.635, 10.904, 5.5], [-3.635, 14.538, 5.5], [-0.0, 3.634, 5.5], [-0.0, 7.269, 5.5], [-3.635, 3.635, 8.036], [-3.635, 7.27, 8.036], [-3.635, 10.904, 8.036], [0.0, 0.0, 8.036], [0.0, 3.635, 8.036], [0.0, 7.27, 8.036], [-1.817, 5.452, 8.036], [-1.817, 9.087, 8.036], [-5.452, 5.452, 8.036], [-5.452, 9.087, 8.036], [1.817, 5.452, 8.036], [-1.817, 1.817, 8.036], [-1.847, 5.406, 10.638], [-1.805, 9.108, 10.623], [-5.415, 5.52, 10.728], [-5.489, 9.016, 10.727], [1.805, 5.427, 10.622], [-1.788, 1.861, 10.642], [-3.653, 3.668, 10.605], [-3.62, 7.291, 10.63], [-3.634, 10.903, 10.606], [-0.014, -0.024, 10.63], [0.019, 3.597, 10.605], [0.0, 7.268, 10.534], [-3.518, 3.846, 13.632], [-3.328, 7.302, 13.726], [-3.634, 10.901, 12.943], [-7.574, 7.231, 13.728], [-0.117, 3.418, 13.632], [-0.001, 7.264, 12.854], [-1.675, 5.524, 13.182], [-1.724, 9.168, 13.276], [-5.632, 5.425, 13.449], [-5.27, 9.108, 13.449], [1.725, 5.365, 13.274], [-1.963, 1.733, 13.191], [0.564, 14.488, 15.77], [0.295, 11.313, 15.688], [0.237, 8.644, 16.303], [3.412, 13.17, 16.295], [-1.697, 16.081, 16.495], [-1.933, 12.991, 16.495], [-2.354, 10.014, 16.394], [3.344, 10.495, 15.687], [-4.194, 14.582, 15.772], [-1.274, 19.057, 16.392], [2.369, 15.22, 18.448], [1.989, 12.332, 18.422], [1.657, 9.476, 18.426], [1.273, 6.586, 18.448], [-0.179, 16.721, 18.577], [-0.502, 13.815, 18.543], [-0.84, 10.869, 18.475], [-2.786, 18.205, 18.475], [-3.125, 15.258, 18.544], [-3.45, 12.352, 18.577], [0.913, 14.537, 20.784], [0.549, 11.629, 20.784], [0.186, 8.721, 20.784], [3.457, 13.083, 20.784], [-1.632, 15.991, 20.784], [-1.995, 13.083, 20.784], [-2.359, 10.175, 20.784], [3.094, 10.175, 20.784], [-4.54, 14.537, 20.784], [-1.268, 18.899, 20.784], [2.366, 15.264, 23.114], [2.003, 12.356, 23.114], [1.64, 9.448, 23.114], [1.276, 6.54, 23.114], [-0.178, 16.718, 23.114], [-0.541, 13.81, 23.114], [-0.905, 10.902, 23.114], [-2.722, 18.172, 23.114], [-3.086, 15.264, 23.114], [-3.449, 12.356, 23.114]]}, "notes_on_the_results": {"warnings": ["The ceramic's top, from which the height is taken, is at its highest O, and 0.57 Å above the bare face's. Of the atoms in its outer 1 Å, 4 of 6 O have risen by 0.53 to 0.63 Å, 4 of 6 Sr have risen by 0.11 to 0.29 Å and 2 of 6 O have sunk by 0.16 to 0.25 Å. The rest have kept their heights within 0.1 Å."]}, "run_times": ["search of a film's placings with PET-MAD (88 atoms): 54 s on 16 vCPUs (AMD EPYC).", "r²SCAN+rVV10 relaxation of a slab, 5 runs (40 to 88 atoms): 43 to 352 s each on 16 vCPUs (AMD EPYC).", "r²SCAN+rVV10 levels of a slab (88 atoms): 98 s on 16 vCPUs (AMD EPYC)."]}